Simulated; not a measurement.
{"formula": "YNi3Zn9", "space_group": "C2/m", "property": "electric field gradients and quadrupole couplings", "method": {"name": "r²SCAN", "program": "our DFT code", "known_error": "In our tests on 74 crystals, 83 quadrupole couplings of various elements lay typically 10% from the measured ones, and within 25% four times in five, though small ones can be far off."}, "notes": ["The gradients are for atoms at rest. Vzz is the tensor's principal value of largest size. A coupling is the size of eQVzz/h, for the isotope's tabulated quadrupole moment Q (Stone, IAEA, INDC(NDS)-0833, 2021). A site's number counts its element's sites in the structure's order."], "caution": "Some of these results are doubtful; see the notes after them.", "values": {"sites": {"Y": {"Vzz_1e21_V_per_m2": 5.16, "asymmetry": 0.49}, "Ni1": {"Vzz_1e21_V_per_m2": null}, "Ni2": {"Vzz_1e21_V_per_m2": -2.23, "asymmetry": 0.58, "isotope": "61Ni", "quadrupole_coupling_size_MHz": 8.73, "highest_NQR_line_MHz": 4.6}, "Zn1": {"Vzz_1e21_V_per_m2": -4.94, "asymmetry": 0.74, "Vzz_axis": "along a (towards a neighbouring Ni)", "isotope": "67Zn", "quadrupole_coupling_size_MHz": 14.6, "highest_NQR_line_MHz": 4.02}, "Zn2": {"Vzz_1e21_V_per_m2": -4.94, "asymmetry": 0.83, "Vzz_axis": "at 43° to its shortest bond (to Ni)", "isotope": "67Zn", "quadrupole_coupling_size_MHz": 14.6, "highest_NQR_line_MHz": 3.96}, "Zn3": {"Vzz_1e21_V_per_m2": -3.93, "asymmetry": 0.45, "Vzz_axis": "at 42° to its shortest bond (to Ni)", "isotope": "67Zn", "quadrupole_coupling_size_MHz": 11.6, "highest_NQR_line_MHz": 3.36}}}, "structure": {"cell": {"a": 4.942, "b": 12.181, "c": 6.514, "beta": 111.42}, "sites": [["Y", "2a", 0, 0, 0], ["Ni", "2c", 0, 0, 0.5], ["Ni", "4e", 0.25, 0.25, 0], ["Zn", "2d", 0, 0.5, 0.5], ["Zn", "8j", 0.1108, 0.3869, 0.2179], ["Zn", "8j", 0.1537, 0.1765, 0.3397]], "relaxed_in": "r²SCAN", "starting_structure": "a calculated one from the Alexandria database"}, "ground_state": {"method": "r²SCAN", "program": "our DFT code", "energy_above_hull_meV_per_atom": 26, "magnetic_order": "none"}, "notes_on_the_results": {"notes": ["In 10²¹ V/m², Vzz comes out as −0.68 (asymmetry 0.73) at Ni1. That isn't given as a value, since it changes much with the k-points.", "The gradient at Ni2 is less sure than the known error says. In our repeats of gradients over 0.3 × 10²¹ V/m² that passed our other checks, our DFT code's and VASP's sizes differed by over a quarter at 17 of 48 sites of Ni and 12 of 44 of Ir, against 4% of all others.", "At Y and Ni2, a coarser mesh of k-points may change the gradient by up to a quarter, or by 0.04 × 10²¹ V/m² where it is small.", "Where the asymmetry is near 1, Vzz's sign and axis say little."]}, "run_times": {"this_property": ["Our DFT code, r²SCAN single point with electric field gradients, 2 runs (13 atoms): 21 s (480 k-points) and 33 s (1,120 k-points) on 16 vCPUs (AMD EPYC)."]}}